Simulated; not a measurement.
{"formula": "PrVO4", "space_group": "I4_1/amd", "property": "elastic stiffness", "method": {"name": "r²SCAN, from the stresses under strains of about 1% with the atoms relaxed, at 0 K", "program": "our DFT code", "known_error": "In our tests of r²SCAN on semiconductors and insulators without moments, the bulk modulus was typically 6% from the measured one (167 crystals), and the shear modulus 4%, mostly too high (57)."}, "notes": ["The constants are the independent ones, in Voigt's notation, with x along a and y in the plane of a and b.", "The first three moduli are a polycrystal's, as Hill's means of Reuss's and Voigt's bounds, and they give the sound speeds and the Debye temperature. The hydrostatic bulk modulus is a single crystal's, in the limit of zero pressure. The minimum conductivity is Cahill's estimate of what vibrations alone would carry in the same solid fully disordered, at high temperature, and isn't the crystal's.", "An elastically stable crystal can still have unstable vibrations.", "With 4f held in the core, any softening from those electrons' order or their response to a strain is left out. In our tests on 19 such crystals of trivalent lanthanides, eight of them elements, the bulk modulus was typically 4% from the measured one.", "The remaining notes are on the crystal's structure and ground state.", "Pr is calculated as trivalent, with its 4f electrons held in the core, so their moment and levels are left out. Its PAW file is pslibrary's, regenerated with an added f projector that was set by agreement with VASP.", "Pr's filled 4f level can really lie above the anions' bands, and narrow the gap greatly.", "The gap in r²SCAN is usually too narrow, unless a real 4f level lies inside it."], "caution": "Some of these results are doubtful; see the notes after them.", "structure": {"origin_choice": 2, "cell": {"a": 7.415, "c": 6.479}, "sites": [["Pr", "4a", 0, 0.75, 0.125], ["V", "4b", 0, 0.25, 0.375], ["O", "16h", 0, 0.0717, 0.2075]], "relaxed_in": "r²SCAN", "starting_structure": "a calculated one from the Materials Project"}, "values": {"bulk_modulus_GPa": 124, "shear_modulus_GPa": 40.3, "young_modulus_GPa": 109, "poisson_ratio": 0.35, "elastically_stable": true, "elastic_constants_GPa": {"C11": 223, "C12": 37.4, "C13": 79.3, "C33": 303, "C44": 39.6, "C66": 8.4}, "density_g_per_cm3": 4.77, "hydrostatic_bulk_modulus_GPa": 121, "bulk_modulus_bounds_GPa": [121, 127], "shear_modulus_bounds_GPa": [26.1, 54.4], "universal_anisotropy_index": 5.5, "bulk_over_shear_modulus": 3.08, "young_moduli_along_x_y_z_GPa": [201, 201, 255], "linear_compressibilities_along_x_y_z_per_TPa": [3.37, 3.37, 1.54], "longitudinal_sound_speed_km_per_s": 6.1, "transverse_sound_speed_km_per_s": 2.91, "mean_sound_speed_km_per_s": 3.27, "debye_temperature_K": 396, "minimum_lattice_thermal_conductivity_W_per_m_K": 1.1}, "measured": ["Measured: density 4820 kg/m³."], "ground_state": {"method": "r²SCAN", "program": "our DFT code", "energy_above_hull_meV_per_atom": 0, "magnetic_order_without_4f_moments": "none"}, "notes_on_the_results": {"notes": ["The crystal is so anisotropic that its polycrystal's shear modulus, and what follows from that, is only a rough guide.", "The remaining notes are on the crystal's structure and ground state.", "Learned potentials relaxed some other structures of this formula and put them higher, and DFT didn't calculate them, so one may still be lower."]}, "run_times": {"this_property": ["Our DFT code, r²SCAN relaxation in a fixed cell for the elastic constants, 4 runs (12 atoms, 5×5×5 k-mesh): from 10 s to 13 s (both of those: 4 steps) on 16 vCPUs (AMD EPYC), summing to 46 s."]}}